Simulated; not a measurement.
{"film": "amorphous Ga–Zn oxide (Ga:Zn = 1:2)", "defect": "an oxygen vacancy", "method": "Plane-wave PAW DFT in our DFT code, at the one k-point (¼, ¼, ¼) and at the film's own fixed lattice. r²SCAN found the structures, with the middle of a smooth cutoff at 330 eV in the searches and then at 540 eV. HSE06, DD-PBE0 and HISS are single points at those structures, at 510 eV. DD-PBE0 has 1/ε∞ = 0.302 of exact exchange, by the film's calculated ε∞, and HISS is a double range-separated hybrid. An even number of electrons was relaxed without spin, and then tested for a lower magnetic state in r²SCAN, but in the hybrids only at saddles with a narrow gap. \"HSE06, relaxed\" is no single point, but has each structure converged again in HSE06. At each charge DFT relaxed starting structures about the site, and for a full shell that stayed there a learned potential proposed more. The lowest form at the site was taken, which needn't be the lowest in the cell. Where hops were searched, it then settled, step by step, into any lower minimum that it reaches with its electrons kept, either over less than 0.2 eV or, if that minimum is no hop away, by a way no higher than its lowest hop. Values are for the settled form unless they say otherwise. A vacancy lies at that O site of the perfect film which is left over when all O are matched to those by the least movement, so it can move while trapped electrons stay on some of the same metals. An ionised one often settles at another site, and its main level then includes that move. Annealing, which wasn't done, would let an ionised one find lower sites and the glass close up further about it, and so raise its levels. A formation energy has the Fermi level at the conduction edge, counts O from ½O₂ and H from ½H₂ at rest, and has Kumagai and Oba's correction for a charge's images. A level (q/q′) is the Fermi level at which those charges tie. Levels are counted from the same method's conduction edge in the perfect cell, with its atoms at rest, so a negative one is in the gap and a positive one in the band. A hop moves an O or H by over 1.5 Å to another site, or changes what an H is bonded to. It keeps any trapped electrons at every minimum and saddle on its way, and in r²SCAN has a barrier back of at least 0.15 eV. Its barrier is r²SCAN's highest saddle over the start, with no zero-point energy or correction for images. Where it has several, those within 0.1 eV of that one were tested too, and some lower ones, as where its prefactor is large. Its rate adds the waiting time over any of them that lengthens the wait by a quarter or more in some method. An untested one may still be the slowest. A rate is along that one way, and counts no time in any minimum but the start. A hop's end may fall further. A single hop may be undone, so these aren't the activation energies of diffusion. Rates are from harmonic transition-state theory with quantum modes and no thermal expansion, times Skodje and Truhlar's tunnelling factor for a parabolic barrier. A prefactor is one saddle's rate divided by exp(−barrier/kT), so it includes the zero-point energy, which the barrier leaves out. Every method's rate has r²SCAN's prefactor, in which any other mode within 15 cm⁻¹ of zero counts as 15. A site that has no such form, as one that traps nothing, has no value. A hop is a site's lowest of its sort in r²SCAN, even where the defect would sooner ionise. A site has no value where none of that sort was converged, and may have none where its search suggests a lower one, so those that have one needn't be typical. Nor has it one in a method in which the hop is shallow, with a filled level at its start or a counted saddle over the conduction edge or within 0.3 eV of it. Two sites of a cell that give the same values, as where they lead to one form, count once. Each quantity is over the sites that have it in all the methods shown, and a method that lacks over a fifth of its sites isn't shown. Sites are grouped by the metals about the vacant site, the hydroxyl's O or the hydride, and for a level about the O that was taken out.", "film's_making": "The film is modelled by 7 cubic, periodic and stoichiometric cells of 156 atoms, with no surface and no hydrogen of their own. A learned potential cooled each from a melt, at 30 K/ps from 1,900 to 700 K, at no pressure. Most compositions were cooled more slowly, but those like this one then tend to crystallise. 1 more of this film's cells was dropped for beginning to crystallise. r²SCAN relaxed the cells to zero pressure, though a cube keeps a shear stress of about 1 GPa, and aged them: it put a vacancy (neutral, and +2) or a proton at each O, or a hydride beside each metal atom, relaxed, undid that and relaxed again, and kept any form that was over 0.04 eV lower with no O–O or metal–metal bond. A wider search can still find lower ones. A sputtered or ALD film isn't made so, and its structure may differ.", "known_errors": {"levels": "At 34 sites r²SCAN's search was repeated with twice the effort and another seed. Of their 60 forms, 49 kept their energy within 0.05 eV. Seven came out lower, by up to 0.4 eV (about 30% of r²SCAN's gap), and four higher, by up to 0.75. Forms in five compositions were relaxed again in cells eight times as large, in r²SCAN at the lower cutoff and with no new search. Some bare vacancies then gave their electrons to the band, and fell by 0.4 to 1.5 eV (30% of r²SCAN's gap or more), so the small cell can hold forms that a film wouldn't. They were all three neutral ones whose filled level lay within 0.3 eV of the conduction edge, three of 13 from there to 0.7, and seven of nine at +1 within 0.6, but none of 13 deeper forms. With electrons kept at the defect, 39 levels moved by 0.05 eV (root mean square; 4% of that gap), and 81 formation energies by 0.06, but 20 others, in which more than five atoms move over 0.5 Å, by 0.18 (15%). At the same structures, 16 r²SCAN levels differed in VASP by 0.04 eV, and 40 formation energies by 0.07 (root mean squares; 3 and 5% of the gap). From each method's conduction edge, 29 levels lay on average 0.57 eV higher in r²SCAN than in the RPA with G₀W₀'s edge, and 0.40 higher in HSE06 (19 and 14% of G₀W₀'s gap). DD-PBE0's and HISS's differed from the RPA's by 2 and 5% of it (root mean squares), though their gaps are 17% wider. Where the ionised vacancy barely stays at its site, how far it settles depends on the search. ", "hops": "At 34 sites r²SCAN's search was repeated with twice the effort and another seed. Of their 50 lowest barriers, 37 stayed within 0.05 eV. The rest moved by a median of 24%, and three several-fold, mostly as the defect began in another form. At the full cutoff and with opposite finite differences, 12 hops' r²SCAN prefactors moved by 0.08 of a decade (root mean square; 20%), but the harmonic approximation itself wasn't tested. Converged again in cells eight times as large, in r²SCAN at the lower cutoff, 61 barriers moved by 0.10 eV (root mean square; 12% of their mean), and most where the defect rearranges the film widely. Nine more had saddles whose filled level lay over r²SCAN's conduction edge or within 0.3 eV of it, and at least four of those ionised. Even with their electrons kept at the defect, the nine fell by 25% on average (17% in HSE06 at those structures), and two by over 75%. At the same structures, 31 r²SCAN barriers differed in VASP by 0.05 eV (root mean square; 6%). Against the RPA at the same structures, 36 barriers of defects with H were on average 12% lower in r²SCAN, and 7 to 8% in HSE06 and DD-PBE0, while HISS's scattered by 12%. For 24 of bare vacancies, the root mean square difference was 5% in HSE06 and DD-PBE0, 10% in r²SCAN and 14% in HISS. "}, "lab_check": {"levels": "We found no measured thermodynamic level or formation energy of this defect in an amorphous film, so those and their trends with composition are unchecked. In crystalline ZnO, each method makes the vacancy deep, with no stable +1 charge, as is observed. Its filled level's depth there was 32% (1.0 eV) less than its absorption peak's energy in HSE06, which misses our bar of 0.8 eV, and 9 to 11% less in DD-PBE0 and HISS. With no bar set, 53 neutral vacancies' filled levels in amorphous InGaZnO₄ were compared with the mean optical depths of states in two sorts of transistor, which were put down to vacancies only by comparison with DFT. On average HSE06's were 17 and 31% too shallow, DD-PBE0's 36 and 13% too deep, and HISS's within 15%. HSE06's gap of amorphous InGaZnO₄ is 21% under measured ones, and DD-PBE0's and HISS's are 8 to 9% over.", "hops": "We found no measured barrier or rate that is known to be this defect's, so these values are unchecked. Models of films' anneals and transistors' drift that were built on like calculations have missed their tests against measurements."}, "density_g/cm³": 5.14, "sites": "28 in 7 cells, each chosen at random, apart from its cell's others", "of_which_are_in_a_lower_form_of_their_cell,_to_which_the_defect_led,_and_needn't_be_typical": 2, "mean_gap_eV": {"r²SCAN": 1.54, "HSE06": 2.76, "DD-PBE0": 3.98, "HISS": 3.66, "HSE06, relaxed": 2.79}, "sites_that_trap_no_further_electrons_in_r²SCAN,_which_alone_searched_them": 0, "other_sites_by_their_stable_charge_at_the_conduction_edge,_before_any_hop": {"r²SCAN": {"+2": 17, "0": 11}, "HSE06": {"0": 22, "+2": 6}, "DD-PBE0": {"0": 28}, "HISS": {"0": 27, "+2": 1}, "HSE06, relaxed": {"0": 22, "+2": 6}}, "sites_whose_lowest_way_out_found_in_r²SCAN_is_to_ionise,_by_charge": {"0": 22}, "the level (+2/0) from the conduction edge, in eV": {"sites": 28, "mean": {"r²SCAN": 0.04, "HSE06": -0.23, "DD-PBE0": -0.71, "HISS": -0.54, "HSE06, relaxed": -0.24}, "standard_deviation": {"r²SCAN": 0.28, "HSE06": 0.29, "DD-PBE0": 0.3, "HISS": 0.33, "HSE06, relaxed": 0.29}, "least": {"r²SCAN": -0.54, "HSE06": -0.84, "DD-PBE0": -1.34, "HISS": -1.22, "HSE06, relaxed": -0.85}, "most": {"r²SCAN": 0.58, "HSE06": 0.36, "DD-PBE0": -0.12, "HISS": 0.12, "HSE06, relaxed": 0.35}, "HSE06's_mean_by_the_metals": {"Ga2Zn": "0.06 at 4 sites", "GaZn2": "-0.34 at 7 sites", "GaZn3": "-0.32 at 9 sites", "Zn4": "-0.24 at 4 sites"}}, "the level (+2/0) from the conduction edge once each charge has made the most downhill of its lowest few hops, if any, in eV": {"sites": 27, "mean": {"r²SCAN": 0.14, "HSE06": -0.1, "DD-PBE0": -0.58, "HISS": -0.39, "HSE06, relaxed": -0.12}, "standard_deviation": {"r²SCAN": 0.24, "HSE06": 0.25, "DD-PBE0": 0.26, "HISS": 0.28, "HSE06, relaxed": 0.25}, "least": {"r²SCAN": -0.36, "HSE06": -0.63, "DD-PBE0": -1.13, "HISS": -1.0, "HSE06, relaxed": -0.66}, "most": {"r²SCAN": 0.58, "HSE06": 0.36, "DD-PBE0": -0.12, "HISS": 0.12, "HSE06, relaxed": 0.35}, "HSE06's_mean_by_the_metals": {"Ga2Zn": "0.04 at 4 sites", "GaZn2": "-0.06 at 7 sites", "GaZn3": "-0.24 at 9 sites", "Zn4": "-0.16 at 3 sites"}}, "the level (+2/0) from the conduction edge with both charges at the chosen site, before any settling elsewhere, in eV": {"sites": 26, "mean": {"r²SCAN": -0.16, "HSE06": -0.43, "DD-PBE0": -0.92, "HISS": -0.76, "HSE06, relaxed": -0.45}, "standard_deviation": {"r²SCAN": 0.22, "HSE06": 0.23, "DD-PBE0": 0.24, "HISS": 0.28, "HSE06, relaxed": 0.24}, "least": {"r²SCAN": -0.54, "HSE06": -0.84, "DD-PBE0": -1.36, "HISS": -1.27, "HSE06, relaxed": -0.85}, "most": {"r²SCAN": 0.21, "HSE06": -0.06, "DD-PBE0": -0.54, "HISS": -0.32, "HSE06, relaxed": -0.04}, "HSE06's_mean_by_the_metals": {"Ga2Zn": "-0.48 at 4 sites", "GaZn2": "-0.53 at 6 sites", "GaZn3": "-0.37 at 9 sites", "Zn4": "-0.32 at 4 sites"}}, "the formation energy at charge +2, in eV": {"sites": 28, "mean": {"r²SCAN": 3.75, "HSE06": 4.12, "DD-PBE0": 5.2, "HISS": 5.15, "HSE06, relaxed": 4.14}, "standard_deviation": {"r²SCAN": 0.58, "HSE06": 0.61, "DD-PBE0": 0.62, "HISS": 0.68, "HSE06, relaxed": 0.61}, "least": {"r²SCAN": 2.65, "HSE06": 2.92, "DD-PBE0": 3.93, "HISS": 3.75, "HSE06, relaxed": 2.93}, "most": {"r²SCAN": 4.73, "HSE06": 5.22, "DD-PBE0": 6.35, "HISS": 6.48, "HSE06, relaxed": 5.26}, "HSE06's_mean_by_the_metals": {"Ga2Zn2": "3.89 at 4 sites", "GaZn2": "4.23 at 7 sites", "GaZn3": "4.30 at 9 sites", "Zn4": "4.22 at 4 sites"}}, "the formation energy at charge 0, in eV": {"sites": 28, "mean": {"r²SCAN": 3.82, "HSE06": 3.67, "DD-PBE0": 3.77, "HISS": 4.08, "HSE06, relaxed": 3.66}, "standard_deviation": {"r²SCAN": 0.32, "HSE06": 0.32, "DD-PBE0": 0.33, "HISS": 0.38, "HSE06, relaxed": 0.32}, "least": {"r²SCAN": 3.11, "HSE06": 2.94, "DD-PBE0": 3.0, "HISS": 3.15, "HSE06, relaxed": 2.93}, "most": {"r²SCAN": 4.54, "HSE06": 4.36, "DD-PBE0": 4.5, "HISS": 4.86, "HSE06, relaxed": 4.35}, "HSE06's_mean_by_the_metals": {"Ga2Zn": "3.83 at 4 sites", "GaZn2": "3.53 at 7 sites", "GaZn3": "3.64 at 9 sites", "Zn4": "3.59 at 4 sites"}}, "the trapped electrons' Kohn–Sham level, where it's the highest filled one, at charge 0, from the conduction edge, in eV": {"sites": 26, "mean": {"r²SCAN": -1.09, "HSE06": -1.85, "DD-PBE0": -2.93, "HISS": -2.43, "HSE06, relaxed": -1.86}, "standard_deviation": {"r²SCAN": 0.28, "HSE06": 0.34, "DD-PBE0": 0.37, "HISS": 0.4, "HSE06, relaxed": 0.28}, "least": {"r²SCAN": -1.51, "HSE06": -2.43, "DD-PBE0": -3.55, "HISS": -3.14, "HSE06, relaxed": -2.42}, "most": {"r²SCAN": -0.3, "HSE06": -0.84, "DD-PBE0": -1.83, "HISS": -1.22, "HSE06, relaxed": -1.36}, "HSE06's_mean_by_the_metals": {"Ga2Zn": "-2.07 at 4 sites", "GaZn2": "-1.97 at 5 sites", "GaZn3": "-1.70 at 9 sites", "Zn4": "-1.62 at 4 sites"}, "note": "It leaves out any site whose level is buried in the valence band in one of these methods, and so may be too shallow."}, "the barrier of the lowest hop found at charge +2 (the vacancy moves), in eV": {"sites": 27, "mean": {"r²SCAN": 0.68, "HSE06": 0.7, "DD-PBE0": 0.71, "HISS": 0.72, "HSE06, relaxed": 0.7}, "standard_deviation": {"r²SCAN": 0.29, "HSE06": 0.31, "DD-PBE0": 0.33, "HISS": 0.39, "HSE06, relaxed": 0.31}, "least": {"r²SCAN": 0.27, "HSE06": 0.21, "DD-PBE0": 0.19, "HISS": 0.12, "HSE06, relaxed": 0.22}, "most": {"r²SCAN": 1.21, "HSE06": 1.31, "DD-PBE0": 1.38, "HISS": 1.46, "HSE06, relaxed": 1.31}, "HSE06's_mean_by_the_metals": {"Ga2Zn2": "0.77 at 4 sites", "GaZn2": "0.72 at 7 sites", "GaZn3": "0.67 at 8 sites", "Zn4": "0.68 at 4 sites"}}, "log10 of the rate per second of the lowest hop found at charge +2 (the vacancy moves), at 100 °C": {"sites": 26, "mean": {"r²SCAN": 3.8, "HSE06": 3.6, "DD-PBE0": 3.3, "HISS": 3.1, "HSE06, relaxed": 3.5}, "standard_deviation": {"r²SCAN": 3.8, "HSE06": 4.1, "DD-PBE0": 4.4, "HISS": 5.0, "HSE06, relaxed": 4.2}}, "log10 of the rate per second of the lowest hop found at charge +2 (the vacancy moves), at 250 °C": {"sites": 26, "mean": {"r²SCAN": 6.4, "HSE06": 6.3, "DD-PBE0": 6.1, "HISS": 5.9, "HSE06, relaxed": 6.2}, "standard_deviation": {"r²SCAN": 2.7, "HSE06": 3.0, "DD-PBE0": 3.1, "HISS": 3.5, "HSE06, relaxed": 3.0}}, "log10 of the rate per second of the lowest hop found at charge +2 (the vacancy moves), at 400 °C": {"sites": 26, "mean": {"r²SCAN": 7.9, "HSE06": 7.7, "DD-PBE0": 7.6, "HISS": 7.5, "HSE06, relaxed": 7.7}, "standard_deviation": {"r²SCAN": 2.2, "HSE06": 2.3, "DD-PBE0": 2.4, "HISS": 2.7, "HSE06, relaxed": 2.3}, "note": "At 1 of the 28 sites the hop is too fast for the theory in some method, and the mean takes its formula's rate all the same, up to kT/h."}, "the barrier of the lowest hop found at charge 0 (the vacancy moves), in eV": {"sites": 23, "mean": {"DD-PBE0": 1.67}, "standard_deviation": {"DD-PBE0": 0.63}, "least": {"DD-PBE0": 0.42}, "most": {"DD-PBE0": 2.81}, "note": "In r²SCAN the defect would probably ionise first at 18 of them, and the hop is shallow at 11 of them, where a larger cell would probably lower its barrier."}, "log10 of the rate per second of the lowest hop found at charge 0 (the vacancy moves), at 100 °C": {"sites": 21, "mean": {"DD-PBE0": -8.1}, "standard_deviation": {"DD-PBE0": 7.9}}, "log10 of the rate per second of the lowest hop found at charge 0 (the vacancy moves), at 250 °C": {"sites": 21, "mean": {"DD-PBE0": -1.8}, "standard_deviation": {"DD-PBE0": 5.5}}, "log10 of the rate per second of the lowest hop found at charge 0 (the vacancy moves), at 400 °C": {"sites": 21, "mean": {"DD-PBE0": 1.7}, "standard_deviation": {"DD-PBE0": 4.2}}}